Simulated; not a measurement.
{"series": "Exchange of NMe2 in M(NMe2)4 with NH3, in the gas", "what_changes": "the central atom, M", "about": "These values are gathered from the members' own records, and the series may have further members that aren't given here. A pair of members is compared in the methods that have both. The methods disagree on it if two put it in opposite orders, each by more than any stated margin, and it's otherwise too close to tell if one is within that margin. Signs are counted likewise. A percentage is null where the mean size is within the margin. Agreement between methods doesn't show that they're right.", "quantities": [{"quantity": "the reaction's enthalpy at 298 K, in kJ/mol", "methods_and_checks": ["Single points, in Gaussian bases, on PBE0-D3(BJ) structures, with shared vibrational and spin–orbit terms. CCSD(T) is in a triple-zeta basis, with MP2's correction to quadruple zeta. A member may never have been made. The check that follows covers only the members that are marked as within it. On 30 measured exchange enthalpies (nearly all the mean, per ligand, of replacing all of a centre's halides, methyls or hydrides with HF or water), ωB97M-V is off by a mean of 5 kJ/mol (11%), and passes the marks that were set beforehand."], "members": [{"member": "Ti(NMe2)4", "ωB97M-V": 10.5, "PBE0-D3(BJ)": 13.7, "r²SCAN-D4": 13.7, "ωB97M(2)": 14.4, "CCSD(T)": 16.3}, {"member": "Zr(NMe2)4", "ωB97M-V": 5.4, "PBE0-D3(BJ)": 8.9, "r²SCAN-D4": 8.5, "ωB97M(2)": 7.9, "CCSD(T)": 9.7}, {"member": "Hf(NMe2)4", "ωB97M-V": 4.5, "PBE0-D3(BJ)": 6.8, "r²SCAN-D4": 5.5, "ωB97M(2)": 7.9, "CCSD(T)": 8.2}, {"member": "V(NMe2)4", "ωB97M-V": 16.4, "PBE0-D3(BJ)": 18.8, "r²SCAN-D4": 20.3, "ωB97M(2)": 21.8}, {"member": "Mo(NMe2)4", "ωB97M-V": 19.6, "PBE0-D3(BJ)": 22.3, "r²SCAN-D4": 23.6, "ωB97M(2)": 24.4, "CCSD(T)": 25.8}, {"member": "Si(NMe2)4", "ωB97M-V": 8.6, "PBE0-D3(BJ)": 7.1, "r²SCAN-D4": 6.3, "ωB97M(2)": 8.4, "CCSD(T)": 9.1}, {"member": "Ge(NMe2)4", "ωB97M-V": 5.0, "PBE0-D3(BJ)": 2.9, "r²SCAN-D4": 2.7, "ωB97M(2)": 5.1, "CCSD(T)": 6.1}, {"member": "Sn(NMe2)4", "ωB97M-V": 0.6, "PBE0-D3(BJ)": -0.3, "r²SCAN-D4": -0.8, "ωB97M(2)": 1.3, "CCSD(T)": 2.8}], "agreement": {"margin": 4.0, "all methods": {"on_each_member's_sign": {"agree": 6, "disagree": 0, "too_close_to_tell": 2}, "on_each_pair's_order": {"agree": 18, "disagree": 0, "too_close_to_tell": 10}}, "PBE0-D3(BJ) against ωB97M-V": {"on_each_member's_sign": {"agree": 6, "disagree": 0, "too_close_to_tell": 2}, "on_each_pair's_order": {"agree": 18, "disagree": 0, "too_close_to_tell": 10}, "mean_difference": 1.2, "mean_absolute_difference_as_percent_of_the_mean_size": 26.3, "mean_absolute_difference_in_changes_between_members_as_percent_of_their_mean_size": 34.7}, "r²SCAN-D4 against ωB97M-V": {"on_each_member's_sign": {"agree": 6, "disagree": 0, "too_close_to_tell": 2}, "on_each_pair's_order": {"agree": 18, "disagree": 0, "too_close_to_tell": 10}, "mean_difference": 1.15, "mean_absolute_difference_as_percent_of_the_mean_size": 30.0, "mean_absolute_difference_in_changes_between_members_as_percent_of_their_mean_size": 42.9}, "ωB97M(2) against ωB97M-V": {"on_each_member's_sign": {"agree": 7, "disagree": 0, "too_close_to_tell": 1}, "on_each_pair's_order": {"agree": 18, "disagree": 0, "too_close_to_tell": 10}, "mean_difference": 2.58, "mean_absolute_difference_as_percent_of_the_mean_size": 29.7, "mean_absolute_difference_in_changes_between_members_as_percent_of_their_mean_size": 34.5}, "CCSD(T) against ωB97M-V": {"on_each_member's_sign": {"agree": 6, "disagree": 0, "too_close_to_tell": 1}, "on_each_pair's_order": {"agree": 12, "disagree": 0, "too_close_to_tell": 9}, "mean_difference": 3.4, "mean_absolute_difference_as_percent_of_the_mean_size": 43.9, "mean_absolute_difference_in_changes_between_members_as_percent_of_their_mean_size": 39.4}}}, {"quantity": "the saddle point's enthalpy over the separate reactants at 298 K, in kJ/mol", "methods_and_checks": ["Single points, in Gaussian bases, on PBE0-D3(BJ) structures, with shared vibrational and spin–orbit terms. CCSD(T) is in a triple-zeta basis, with MP2's correction to quadruple zeta. A member may never have been made. The check that follows covers only the members that are marked as within it. A check on 9 measured activation energies (of β-hydride elimination from alkyls of B, Al and Ga, and of the decay of SiH4, Si2H6 and GeH4) missed its marks, as only 5 gave a saddle in PBE0. With ωB97M-V added for such saddles, 9 of the same cases give one, and ωB97M-V is off by a mean of 10 kJ/mol (6.3%), and most on Si2H6, whose saddle lies under its products. Its changes between like molecules are 83% off, and too few are clear for a verdict. Any complex of the two reactants isn't calculated here. Where a Lewis acid meets a base such as NH3 or H2O, the barrier from their complex can be higher by 100 kJ/mol or more."], "members": [{"member": "Ti(NMe2)4", "ωB97M-V": 55.0, "PBE0-D3(BJ)": 46.2, "r²SCAN-D4": 44.5, "ωB97M(2)": 50.8, "CCSD(T)": 48.2}, {"member": "Zr(NMe2)4", "ωB97M-V": 9.2, "PBE0-D3(BJ)": 5.3, "r²SCAN-D4": 5.3, "ωB97M(2)": 10.9, "CCSD(T)": 8.0}, {"member": "Hf(NMe2)4", "ωB97M-V": 8.7, "PBE0-D3(BJ)": 5.3, "r²SCAN-D4": 3.7, "ωB97M(2)": 9.9, "CCSD(T)": 8.2}, {"member": "V(NMe2)4", "ωB97M-V": 71.7, "PBE0-D3(BJ)": 65.4, "r²SCAN-D4": 60.2, "ωB97M(2)": 64.0}, {"member": "Mo(NMe2)4", "ωB97M-V": 51.8, "PBE0-D3(BJ)": 50.5, "r²SCAN-D4": 48.4, "ωB97M(2)": 47.8, "CCSD(T)": 44.8}, {"member": "Si(NMe2)4", "ωB97M-V": 153.0, "PBE0-D3(BJ)": 142.3, "r²SCAN-D4": 139.3, "ωB97M(2)": 153.7, "CCSD(T)": 152.9}, {"member": "Ge(NMe2)4", "ωB97M-V": 123.5, "PBE0-D3(BJ)": 111.1, "r²SCAN-D4": 105.7, "ωB97M(2)": 125.8, "CCSD(T)": 128.1}, {"member": "Sn(NMe2)4", "ωB97M-V": 36.4, "PBE0-D3(BJ)": 25.1, "r²SCAN-D4": 17.5, "ωB97M(2)": 38.1, "CCSD(T)": 39.0}], "agreement": {"margin": 4.0, "all methods": {"on_each_member's_sign": {"agree": 7, "disagree": 0, "too_close_to_tell": 1}, "on_each_pair's_order": {"agree": 26, "disagree": 0, "too_close_to_tell": 2}}, "PBE0-D3(BJ) against ωB97M-V": {"on_each_member's_sign": {"agree": 8, "disagree": 0}, "on_each_pair's_order": {"agree": 26, "disagree": 0, "too_close_to_tell": 2}, "mean_difference": -7.26, "mean_absolute_difference_as_percent_of_the_mean_size": 11.4, "mean_absolute_difference_in_changes_between_members_as_percent_of_their_mean_size": 8.3}, "r²SCAN-D4 against ωB97M-V": {"on_each_member's_sign": {"agree": 7, "disagree": 0, "too_close_to_tell": 1}, "on_each_pair's_order": {"agree": 26, "disagree": 0, "too_close_to_tell": 2}, "mean_difference": -10.6, "mean_absolute_difference_as_percent_of_the_mean_size": 16.6, "mean_absolute_difference_in_changes_between_members_as_percent_of_their_mean_size": 12.1}, "ωB97M(2) against ωB97M-V": {"on_each_member's_sign": {"agree": 8, "disagree": 0}, "on_each_pair's_order": {"agree": 26, "disagree": 0, "too_close_to_tell": 2}, "mean_difference": -1.04, "mean_absolute_difference_as_percent_of_the_mean_size": 4.6, "mean_absolute_difference_in_changes_between_members_as_percent_of_their_mean_size": 6.9}, "CCSD(T) against ωB97M-V": {"on_each_member's_sign": {"agree": 7, "disagree": 0}, "on_each_pair's_order": {"agree": 19, "disagree": 0, "too_close_to_tell": 2}, "mean_difference": -1.2, "mean_absolute_difference_as_percent_of_the_mean_size": 5.2, "mean_absolute_difference_in_changes_between_members_as_percent_of_their_mean_size": 8.0}}}]}